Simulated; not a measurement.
{"material": "amorphous SiO₂/largely crystalline HfO₂ with an oxide layer of 75% Sr and 25% V", "family": "dipole layers between amorphous silica and largely crystalline hafnia", "design": {"dopant": "V", "codopant": "Sr", "share": 75}, "added_cations_1e14_per_cm2": {"Sr": 5.44, "V": 1.81}, "method": "Learned potentials made this structure. NEP89 quenched the two films, and PET-MAD relaxed them, and then, with every mass set to 25 u, melted the middle of the stack at 5000 K, held it at 3200 K for 4.5 ps, cooled it to 1400 K in 9 ps and then to 100 K, and relaxed it. r²SCAN at 500 eV (PAW, Γ point, dipole correction) then relaxed it for up to 12 steps, towards 0.12 eV/Å. Atoms tagged 0 stayed where the potentials put them, and those tagged 2 moved as one body. The undoped stacks' and crystalline oxides' values were calculated beforehand in the DFT code, with the same PAW files. A threshold shift is the vacuum step of a blank, which is the same stack with a layer of HfO₂, less this stack's.", "check_against_measurements": "This method missed its check: for six elements, differences between mean shifts were 0.32 V off, where 0.25 was allowed and predicting no change gives 0.44. That supports a large change's direction, and not its size. The other quantities are unchecked. Measured with Sr alone, in other stacks: the most negative of five caps of unknown dose (Kirsch et al., Applied Physics Letters, 2008), whose shifts were 0.25 to 0.6 V in size (Sivasubramani et al., VLSI Symposium 2007). No measured shift was compared for V.", "limits": "There is no silicon channel, gate metal or fixed charge, and the layer was put at the interface by hand. The potentials have no explicit long-range electrostatics. PET-MAD's energies favour large dipoles more than r²SCAN's do, so it probably exaggerates differences between layers. The slab's free faces can set its gap. The melt's height is fixed by an assumed volume for each oxide, which the added thickness mostly repeats.", "note": "This is one small glass. Its step scatters from glass to glass by 0.6 to 1.2 V, depending on the layer, so only the mean of many is a prediction. A state's shares are as the DFT code divides it among the atoms, and another division would give other shares.", "zero_of_the_shifts": "The blank only adds HfO₂ to HfO₂, which should shift nothing, yet its vacuum step lies 0.26 ± 0.05 V from that of the stack with no layer, for an unknown cause. So the zero of these shifts is unsure by about that much, and those from the blank were mostly more negative than the measured ones.", "threshold_shift_of_all_cells_V": {"mean": -0.966, "standard_error": 0.083, "cells": 128, "mean_from_the_stack_with_no_layer": -0.702}, "r2SCAN": {"vacuum_step_hafnia_less_silica_eV": -1.912, "slab_gap_eV": 1.657, "highest_filled_state_shares": {"O": 0.95, "Si": 0.04, "Hf": 0.0, "Sr": 0.01, "V": 0.0}, "lowest_empty_state_shares": {"O": 0.26, "Si": 0.02, "Hf": 0.01, "Sr": 0.0, "V": 0.71}, "threshold_shift_V": 0.543, "largest_force_left_eV_per_angstrom": 0.101, "dopants": {"Sr": {"effective_coordination_number": 5.49, "oxygen_bond_angstrom": 2.523, "share_of_its_oxygens_on_Si": 0.47, "share_of_its_oxygens_on_Hf": 0.63}, "V": {"effective_coordination_number": 4.26, "oxygen_bond_angstrom": 1.751, "share_of_its_oxygens_on_Si": 0.67, "share_of_its_oxygens_on_Hf": 0.22}}, "Si_O_Si_bridges": 40, "oxygens_on_one_Si": 16, "O_O_bonds": 0}, "structure_from_the_learned_potentials": {"cell_angstrom": [10.5, 10.5, 29.0], "elements": "O O Si O O O O Si Si O O Si O O O Si O O Si Si Si O O Si O O O Si O O Si Si O O O O O Si Si O O O Si Si O O Si O O Si O O O O O O O O O Si O Si Si O O O O Si Si O O Si Hf O O O Hf Hf O O O Hf O Hf O Hf Hf O O Hf Hf O O O O Hf O O O O Hf Hf O Hf Hf O O O O O O O O O Hf Hf Hf Hf O O O O O Hf O O Hf O O O O Hf O O O Hf Hf O O O Hf O O O Sr O O O O V O O V Sr Sr Sr O Sr O Sr O O O", "tags": "1000101110101100011011011111001100111011010100010001010111100101000010001122121211112122222221222112121221121122111212221221111111121222112212211111111111111111111", "positions_angstrom": [[2.733, 3.406, 11.038], [0.514, 7.755, 7.835], [7.578, 5.099, 5.874], [5.448, 2.96, 7.228], [0.471, 2.253, 11.947], [6.96, 9.418, 5.657], [10.407, 0.403, 13.862], [7.086, 7.162, 15.439], [3.177, 0.218, 9.426], [1.35, 4.02, 5.29], [10.289, 10.158, 11.614], [0.034, 3.964, 6.274], [2.233, 0.798, 10.607], [3.808, 9.24, 12.632], [3.249, 5.728, 5.52], [6.077, 6.374, 8.128], [7.47, 6.648, 5.3], [8.535, 8.918, 12.852], [2.094, 2.105, 11.594], [3.808, 7.034, 6.284], [6.611, 3.391, 9.956], [7.526, 2.541, 8.923], [5.039, 7.69, 5.455], [6.197, 2.623, 15.729], [9.449, 6.215, 9.283], [8.439, 1.487, 12.561], [7.646, 0.344, 10.397], [7.403, 7.839, 12.439], [6.71, 7.757, 7.561], [0.316, 5.029, 7.465], [7.868, 0.963, 8.925], [5.042, 9.584, 11.663], [4.504, 6.445, 7.658], [2.979, 3.756, 7.361], [7.638, 3.013, 15.182], [4.434, 9.957, 10.19], [7.691, 4.464, 10.474], [4.164, 3.02, 8.185], [7.092, 1.145, 11.706], [8.569, 6.48, 15.727], [4.05, 3.232, 5.037], [1.769, 6.105, 9.441], [5.555, 2.891, 5.622], [10.011, 1.05, 12.375], [9.461, 0.794, 8.468], [3.743, 1.508, 8.593], [9.966, 0.881, 6.938], [5.939, 0.252, 12.409], [0.534, 10.145, 6.626], [2.902, 4.169, 5.77], [2.411, 9.718, 8.365], [6.529, 6.418, 9.658], [6.595, 4.036, 5.11], [8.207, 6.743, 11.581], [0.008, 2.388, 6.662], [2.312, 3.807, 14.792], [6.811, 7.307, 13.843], [2.765, 1.671, 13.081], [6.12, 8.366, 11.578], [0.559, 6.25, 8.476], [9.084, 4.483, 5.708], [2.917, 8.094, 13.398], [1.488, 8.949, 7.28], [5.073, 3.828, 9.415], [8.576, 0.774, 6.128], [6.12, 1.372, 5.447], [6.996, 5.216, 7.409], [7.029, 0.372, 6.383], [8.109, 5.998, 10.146], [2.605, 8.134, 6.394], [6.599, 0.377, 8.007], [6.583, 7.89, 5.936], [1.484, 1.846, 17.734], [2.663, 0.157, 18.295], [6.389, 5.476, 23.955], [1.47, 0.228, 22.149], [3.979, 3.818, 19.736], [2.581, 8.975, 22.431], [8.034, 8.976, 20.225], [9.247, 3.727, 21.95], [5.926, 6.257, 16.027], [10.166, 7.519, 16.578], [3.108, 8.293, 14.983], [6.736, 1.815, 18.35], [3.947, 1.978, 23.919], [1.63, 8.891, 18.764], [10.495, 0.225, 23.536], [4.0, 0.229, 21.955], [9.196, 1.978, 23.91], [2.584, 1.978, 22.44], [7.831, 5.476, 22.427], [9.194, 5.481, 23.906], [6.391, 8.971, 23.955], [0.119, 1.72, 19.352], [1.138, 1.976, 23.963], [5.246, 0.223, 23.54], [3.998, 3.725, 21.956], [0.137, 9.15, 20.131], [0.151, 4.382, 18.49], [6.717, 3.724, 22.148], [4.195, 6.89, 19.753], [5.244, 7.223, 23.533], [0.366, 9.296, 17.276], [5.245, 3.724, 23.541], [7.833, 1.975, 22.433], [8.526, 5.487, 20.173], [2.563, 5.44, 20.283], [1.468, 3.726, 22.15], [8.073, 1.865, 20.302], [5.794, 7.652, 18.912], [9.245, 7.225, 21.944], [6.717, 0.225, 22.146], [8.223, 0.247, 18.175], [5.313, 5.262, 20.243], [7.051, 8.976, 18.244], [10.492, 3.726, 23.538], [9.399, 7.345, 19.891], [2.581, 5.478, 22.433], [1.137, 5.479, 23.957], [9.249, 0.23, 21.948], [8.588, 7.58, 18.063], [3.995, 7.224, 21.949], [6.39, 1.972, 23.959], [4.008, 0.433, 19.865], [2.896, 7.485, 18.177], [2.839, 1.999, 20.343], [9.374, 0.256, 19.871], [5.56, 10.388, 18.604], [1.024, 6.045, 16.378], [2.532, 3.463, 18.128], [0.074, 2.012, 16.472], [10.492, 7.226, 23.53], [0.506, 7.022, 18.771], [1.464, 7.226, 22.138], [3.948, 8.974, 23.905], [7.831, 8.975, 22.425], [9.369, 3.59, 19.711], [5.271, 2.193, 19.669], [6.715, 7.225, 22.138], [1.139, 8.973, 23.955], [1.853, 5.493, 18.195], [9.196, 8.977, 23.901], [3.946, 5.479, 23.911], [3.132, 9.017, 20.304], [6.663, 5.389, 18.118], [5.77, 3.262, 17.19], [6.348, 1.065, 16.301], [3.318, 6.61, 12.974], [4.914, 2.819, 14.703], [10.304, 9.172, 13.213], [2.822, 1.425, 15.948], [1.316, 8.38, 12.925], [3.162, 2.43, 14.605], [3.691, 5.879, 15.331], [4.332, 9.94, 16.182], [3.491, 5.552, 10.79], [10.049, 8.598, 14.859], [9.653, 4.099, 15.902], [6.3, 2.476, 11.261], [8.827, 0.495, 15.692], [8.129, 3.34, 18.213], [3.981, 5.352, 18.201], [6.98, 8.668, 16.207]]}, "structure_after_r2SCAN": {"cell_angstrom": [10.5, 10.5, 29.0], "elements": "O O Si O O O O Si Si O O Si O O O Si O O Si Si Si O O Si O O O Si O O Si Si O O O O O Si Si O O O Si Si O O Si O O Si O O O O O O O O O Si O Si Si O O O O Si Si O O Si Hf O O O Hf Hf O O O Hf O Hf O Hf Hf O O Hf Hf O O O O Hf O O O O Hf Hf O Hf Hf O O O O O O O O O Hf Hf Hf Hf O O O O O Hf O O Hf O O O O Hf O O O Hf Hf O O O Hf O O O Sr O O O O V O O V Sr Sr Sr O Sr O Sr O O O", "tags": "1000101110101100011011011111001100111011010100010001010111100101000010001122121211112122222221222112121221121122111212221221111111121222112212211111111111111111111", "positions_angstrom": [[2.462, 3.314, 11.193], [0.514, 7.755, 7.835], [7.578, 5.099, 5.874], [5.448, 2.96, 7.228], [0.191, 1.972, 11.877], [6.96, 9.418, 5.657], [10.272, 0.086, 13.852], [6.663, 6.772, 15.277], [3.12, 0.232, 9.412], [1.35, 4.02, 5.29], [9.947, 9.854, 11.601], [0.034, 3.964, 6.274], [2.048, 0.755, 10.492], [3.704, 9.073, 12.679], [3.249, 5.728, 5.52], [6.077, 6.374, 8.128], [7.47, 6.648, 5.3], [8.196, 8.863, 13.143], [1.826, 1.953, 11.574], [3.808, 7.034, 6.284], [6.607, 3.39, 10.005], [7.514, 2.543, 8.967], [5.039, 7.69, 5.455], [5.712, 2.268, 15.685], [9.459, 6.198, 9.303], [8.26, 1.26, 12.718], [7.586, 0.365, 10.413], [7.225, 7.762, 12.463], [6.71, 7.757, 7.561], [0.316, 5.029, 7.465], [7.86, 0.963, 8.936], [4.898, 9.512, 11.686], [4.504, 6.445, 7.658], [2.979, 3.756, 7.361], [7.119, 2.727, 15.127], [4.314, 9.96, 10.237], [7.671, 4.484, 10.525], [4.164, 3.02, 8.185], [6.96, 1.082, 11.738], [8.161, 6.125, 15.567], [4.05, 3.232, 5.037], [1.785, 6.1, 9.416], [5.555, 2.891, 5.622], [9.789, 0.755, 12.379], [9.461, 0.794, 8.468], [3.743, 1.508, 8.593], [9.966, 0.881, 6.938], [5.756, 0.222, 12.397], [0.534, 10.145, 6.626], [2.902, 4.169, 5.77], [2.411, 9.718, 8.365], [6.538, 6.413, 9.652], [6.595, 4.036, 5.11], [8.203, 6.833, 11.562], [0.008, 2.388, 6.662], [1.821, 3.474, 14.742], [6.494, 6.965, 13.674], [2.425, 1.367, 13.032], [6.002, 8.334, 11.547], [0.559, 6.25, 8.476], [9.084, 4.483, 5.708], [2.737, 7.902, 13.328], [1.488, 8.949, 7.28], [5.05, 3.79, 9.449], [8.576, 0.774, 6.128], [6.12, 1.372, 5.447], [6.996, 5.216, 7.409], [7.029, 0.372, 6.383], [8.108, 6.014, 10.159], [2.605, 8.134, 6.394], [6.599, 0.377, 8.007], [6.583, 7.89, 5.936], [0.946, 1.359, 17.626], [2.157, -0.316, 18.197], [5.862, 4.976, 23.844], [0.943, -0.272, 22.038], [3.458, 3.324, 19.613], [2.054, 8.475, 22.32], [7.506, 8.483, 20.108], [8.72, 3.226, 21.839], [5.519, 5.829, 15.845], [9.717, 7.082, 16.487], [2.785, 8.013, 14.928], [6.239, 1.342, 18.28], [3.42, 1.478, 23.808], [1.121, 8.419, 18.688], [9.968, -0.275, 23.425], [3.473, -0.271, 21.844], [8.668, 1.478, 23.799], [2.057, 1.478, 22.329], [7.304, 4.975, 22.316], [8.667, 4.981, 23.795], [5.863, 8.471, 23.844], [-0.416, 1.247, 19.254], [0.611, 1.476, 23.852], [4.718, -0.278, 23.429], [3.47, 3.225, 21.845], [-0.389, 8.664, 20.041], [-0.392, 3.948, 18.408], [6.189, 3.224, 22.037], [3.68, 6.402, 19.634], [4.717, 6.723, 23.422], [-0.161, 8.88, 17.224], [4.718, 3.224, 23.43], [7.306, 1.475, 22.322], [7.986, 5.005, 20.077], [2.046, 4.951, 20.178], [0.94, 3.226, 22.039], [7.532, 1.358, 20.188], [5.257, 7.189, 18.767], [8.718, 6.725, 21.833], [6.19, -0.276, 22.035], [7.714, -0.237, 18.054], [4.793, 4.772, 20.107], [6.555, 8.496, 18.129], [9.965, 3.226, 23.428], [8.874, 6.855, 19.78], [2.054, 4.978, 22.322], [0.61, 4.978, 23.846], [8.722, -0.27, 21.837], [8.069, 7.086, 17.956], [3.468, 6.723, 21.838], [5.863, 1.472, 23.848], [3.497, -0.043, 19.763], [2.364, 6.994, 18.086], [2.313, 1.5, 20.237], [8.854, -0.234, 19.754], [5.06, 9.926, 18.488], [0.545, 5.606, 16.277], [1.971, 2.98, 18.057], [-0.464, 1.569, 16.382], [9.965, 6.725, 23.42], [-0.008, 6.56, 18.664], [0.937, 6.726, 22.028], [3.42, 8.474, 23.794], [7.304, 8.475, 22.314], [8.847, 3.111, 19.605], [4.743, 1.697, 19.586], [6.188, 6.725, 22.027], [0.612, 8.473, 23.844], [1.336, 5.013, 18.094], [8.669, 8.476, 23.79], [3.418, 4.978, 23.8], [2.612, 8.529, 20.202], [6.16, 4.935, 17.99], [5.239, 2.804, 17.174], [5.898, 0.688, 16.174], [3.14, 6.421, 12.917], [4.424, 2.52, 14.687], [10.141, 8.9, 13.204], [2.323, 1.057, 15.879], [1.182, 8.239, 12.782], [2.696, 2.11, 14.579], [3.217, 5.577, 15.252], [3.891, 9.644, 16.132], [3.398, 5.375, 10.81], [9.944, 8.125, 14.748], [9.189, 3.69, 15.761], [6.294, 2.486, 11.318], [8.288, 0.057, 15.451], [7.617, 2.869, 18.121], [3.462, 4.871, 18.074], [6.546, 8.255, 16.08]]}, "run_times": ["melt and quench of 2 cells with the learned potential PET-MAD, 64 runs (163 atoms): 2,560 to 5,248 s each on 4 vCPUs (AMD EPYC, Intel Xeon).", "r²SCAN relaxation, 128 runs (163 atoms): 107 to 1,574 s each on 16 vCPUs (AMD EPYC, Intel Xeon).", "HSE06 single point, 4 runs (163 atoms): 439 to 1,027 s each on 16 vCPUs (AMD EPYC, Intel Xeon)."]}